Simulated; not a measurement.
{"formula": "FeGeOSe", "space_group": "Pca2_1", "property": "band gap", "method": {"name": "HSE06, without phonons or spin–orbit coupling", "program": "dft", "known_error": "In our tests on 44 magnetic insulators of 3d metals, HSE06 missed the measured gap, mostly an edge of absorption, by 0.7 eV on average, and was usually too wide."}, "notes": ["Whether the gap is direct is judged in the zone of the magnetic cell, which is twice as large as the crystal's primitive cell and folds its bands.", "The remaining notes are on the crystal's structure and ground state.", "r²SCAN can choose the wrong magnetic order, or give one to a crystal that really has none."], "caution": "The crystal's structure or ground state is in some doubt; see the notes after the results.", "values": {"band_gap_eV": 2.2, "gap_type": "indirect", "least_direct_gap_eV": 2.33}, "structure": {"cell": {"a": 8.091, "b": 7.036, "c": 5.373}, "sites": [["Fe", "4a", 0.0876, 0.1496, 0], ["Ge", "4a", 0.1088, 0.6089, 0.1415], ["O", "4a", 0.0233, 0.4112, 0.9421], ["Se", "4a", 0.0978, 0.1329, 0.4741]], "relaxed_in": "r²SCAN", "starting_structure": "a calculated one from the Open Quantum Materials Database"}, "ground_state": {"method": "r²SCAN", "program": "dft", "energy_above_hull_meV_per_atom": 215, "band_gap_eV": 0.8, "magnetic_order": "antiferromagnetic"}, "notes_on_the_results": {"notes": ["The remaining notes are on the crystal's structure and ground state.", "In its magnetic order, a distortion shifts atoms by up to 0.02 Å, which is averaged out in the structure that is given."]}, "run_times": {"this_property": ["HSE06 single point with band energies (32 atoms, 16 k-points, bands at 5 k-points, spin-polarised): 5.2 min on 32 vCPUs (Intel Xeon)."]}}